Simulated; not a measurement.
{"formula": "CaCr(CO3)2", "space_group": "P-1", "property": "effective masses", "method": {"name": "r²SCAN+U without spin–orbit coupling or phonons, as the bare bands' conductivity masses, averaged over each edge's carriers at 300 K", "program": "The DFT code and BoltzTraP2 26.3.1"}, "notes": ["A carrier's mass is the harmonic mean over directions.", "The distance to the next band is the least at one k-point, among the states within 0.1 eV of the edge.", "The moments are held in their order, which a real crystal may have lost at 300 K. Another order, even of nearly the same energy, can halve or double a heavy mass.", "Values are capped at 50 mₑ. A heavier mass is only rough, and the interpolation's noise can make it far too light.", "These masses can depend strongly on the U, and with the same U two codes differed by a quarter in one of our tests. Real carriers in such a crystal may hop as small polarons, which are left out.", "The remaining notes are on the crystal's structure and ground state.", "In our tests on oxides, the gap in r²SCAN with a U missed measured ones by 0.5 eV on average, and was about as often too wide as too narrow.", "r²SCAN+U can choose the wrong magnetic order, or give one to a crystal that really has none."], "caution": "Some of these results are doubtful; see the notes after them.", "structure": {"cell": {"a": 4.719, "b": 4.952, "c": 5.954, "alpha": 91.68, "beta": 110.49, "gamma": 117.64}, "sites": [["Ca", "1a", 0, 0, 0], ["Cr", "1g", 0, 0.5, 0.5], ["C", "2i", 0.5014, 0.7264, 0.2636], ["O", "2i", 0.2381, 0.4813, 0.2745], ["O", "2i", 0.234, 0.2949, 0.7341], ["O", "2i", 0.4998, 0.0205, 0.757]], "relaxed_in": "r²SCAN+U (U = 1 eV on Cr)", "starting_structure": "a calculated one from the Alexandria database"}, "values": {"electron_mass_mₑ": 6.0, "electron_masses_by_direction_mₑ": {"at 8° from a": 2.5, "at 18° from the normal to the ab plane": 11, "at 3° from the normal to the ac plane": "over 50"}, "electron_density_of_states_mass_mₑ": 6.5, "effective_density_of_conduction_states_at_300_K_per_cm3": 4.2e+20, "distance_to_the_next_conduction_band_of_its_spin_eV": 1.05, "hole_mass_mₑ": "over 50", "hole_masses_by_direction_mₑ": {"at 17° from the normal to the ac plane": 26, "at 23° from [1−10]": "over 50", "at 11° from c": "over 50"}, "hole_density_of_states_mass_mₑ": 29, "effective_density_of_valence_states_at_300_K_per_cm3": 3.9e+21, "distance_to_the_next_valence_band_of_its_spin_eV": 0.93}, "ground_state": {"method": "r²SCAN+U", "program": "dft", "energy_above_hull_meV_per_atom": 74, "magnetic_order": "antiferromagnetic"}, "notes_on_the_results": {"notes": ["Electrons: 2.54 mₑ at 8° from a, 11.0 at 18° from the normal to the ab plane and 59 at 3° from the normal to the ac plane, with a harmonic mean of 5.98. Their density-of-states mass, with all bands and valleys, is 6.54 mₑ. At the edge's own wavevector, the next band of its spin lies 1.13 eV higher. Among the states within 0.1 eV of the edge, that vertical distance falls to about 1.05 eV.", "Holes: 25.6 mₑ at 17° from the normal to the ac plane, 140 at 23° from [1−10] and 260 at 11° from c, with a harmonic mean of 60. Their density-of-states mass, with all bands and valleys, is 28.9 mₑ. At the edge's own wavevector, the next band of its spin lies 1.01 eV lower. Among the states within 0.1 eV of the edge, that vertical distance falls to about 0.93 eV.", "The gap of these bands, 2.03 eV, is well under HSE06's, 3.77, but HSE06 can overstate the gaps of such compounds, so either may be the nearer.", "The magnetic cell is twice as large as the crystal's primitive cell. That folds the bands, so the next band can be the same one, brought from another wavevector."], "on_the_method": {"known_error": "We have no test on magnets or on bands as narrow as its electrons' and holes', whose masses depend strongly on the functional and the U, and whose real carriers often hop as small polarons."}}, "run_times": {"this_property": ["r²SCAN+U single point with band energies, 5 runs (20 atoms, 192 k-points, spin-polarised): from 22 s (bands at 1 k-point) to 47 s (bands at 320 k-points) on 16 vCPUs (AMD EPYC), summing to 3.1 min.", "BoltzTraP2, band interpolation and Boltzmann transport (20 atoms, 4 bands, 384 irreducible k-points): 4 s on 4 vCPUs (AMD EPYC).", "Together these used 49 vCPU-minutes."]}}